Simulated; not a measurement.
{"formula": "Cs2SnTeS2", "space_group": "C2/m", "property": "relaxed structure and formation energy", "method": {"name": "r²SCAN+rVV10", "program": "dft"}, "notes": ["The values with spin–orbit coupling rest on a further run, with no atom moved. All the others leave it out.", "The hull is built from a list of measured and predicted phases of these elements, in the same method. Most of those were relaxed by a learned potential and then loosely by DFT, which in a few left the potential's cell as it was.", "A label such as Cs1 counts that element's sites, in the structure's order.", "The formation energy is relative to bcc Cs, grey Sn, trigonal Te and orthorhombic S₈.", "Our list of phases has no other structure of this formula, so none was compared.", "The gap in r²SCAN+rVV10 is typically 20 to 30% too narrow, by our tests."], "structure": {"cell": {"a": 14.466, "b": 7.48, "c": 10.585, "beta": 125.39}, "sites": [["Cs", "4i", 0.0715, 0, 0.3569], ["Cs", "4i", 0.2701, 0, 0.1439], ["Sn", "4i", 0.3818, 0, 0.813], ["Te", "4i", 0.4013, 0, 0.5763], ["S", "4g", 0, 0.2567, 0], ["S", "4i", 0.2033, 0, 0.7684]], "relaxed_in": "r²SCAN+rVV10", "before_relaxation": {"source": "a calculated one from the Open Quantum Materials Database", "space_group": "C2/m", "cell": {"a": 15.012, "b": 7.63, "c": 10.895, "beta": 126.34}, "sites": [["Cs", "4i", 0.0688, 0, 0.3614], ["Cs", "4i", 0.285, 0, 0.1564], ["Sn", "4i", 0.3798, 0, 0.8181], ["Te", "4i", 0.3905, 0, 0.578], ["S", "4g", 0, 0.2595, 0], ["S", "4i", 0.2066, 0, 0.7774]]}}, "values": {"formation_energy_eV_per_atom": -1.068, "energy_above_hull_meV_per_atom": 0, "cohesive_energy_eV_per_atom": 3.35, "band_gap_eV": 2.01, "gap_is_direct": false, "least_direct_gap_eV": 2.15, "density_g_per_cm3": 4.1, "volume_Å3_per_atom": 38.9, "magnetic_order": "none", "formation_energy_with_spin_orbit_eV_per_atom": -1.066, "band_gap_with_spin_orbit_eV": 1.95, "least_direct_gap_with_spin_orbit_eV": 2.09, "dimensions_of_bonding": 3, "is_polar": false, "nearest_neighbours_Å": {"Sn–S": 2.34, "Sn–Te": 2.68, "Cs–S": 3.38}, "neighbours": {"Cs1": "4 S (1 at 3.38, 1 at 3.60 and 2 at 3.81 Å) and 3 Te (2 at 3.78 and 1 at 3.91 Å) [distorted CsS₄Te₃ pentagonal bipyramid]", "Cs2": "5 S (1 at 3.50, 2 at 3.79 and 2 at 3.82 Å) and 2 Te at 3.81 and 3.88 Å", "Sn": "3 S (1 at 2.34 and 2 at 2.50 Å) and 1 Te at 2.68 Å [SnS₃Te tetrahedron, angles 94 to 121°]", "Te": "1 Sn at 2.68 Å and 5 Cs at 3.78 to 3.91 Å", "S1": "2 Sn at 2.50 Å (86° apart) and 4 Cs (2 at 3.79 and 2 at 3.81 Å)", "S2": "1 Sn at 2.34 Å and 5 Cs at 3.38 to 3.82 Å"}, "shortest_distances_of_other_pairs_Å": {"Sn–Sn": 3.42}, "lowest_mixture_of_other_formulas": [{"formula": "Cs2SnS3", "space_group": "C2/m", "share_of_atoms": 0.571, "formation_energy_eV_per_atom": -1.16, "structure_is_by_analogy": true}, {"formula": "Cs3SnTe3", "space_group": "C2/c", "share_of_atoms": 0.167, "formation_energy_eV_per_atom": -1.072, "structure_is_from": "the Materials Project"}, {"formula": "Cs2SnTe4", "space_group": "Pnma", "share_of_atoms": 0.167, "formation_energy_eV_per_atom": -0.778, "structure_is_from": "the Materials Project"}, {"formula": "CsSnS2", "space_group": "Pnma", "share_of_atoms": 0.095, "formation_energy_eV_per_atom": -1.012, "structure_is_from": "Alexandria"}], "energy_above_that_mixture_meV_per_atom": -1}, "notes_on_the_results": {"notes": ["DFT reaches this structure both by itself and after a learned potential has taken the relaxation's first steps. No distortion of lower symmetry was looked for, except any that an order of spins or orbitals brings, so the crystal may be unstable against one.", "Through its 1 Te and 3 S, Sn shares an edge with 1 Sn. That count leaves out Cs.", "The relaxed crystal is itself among the listed phases, one from OQMD.", "No moments survive from a start with parallel spins.", "The band gap is indirect, from the zone-boundary point k = (1, 0, 0) to Γ. The least direct gap lies at a point near k = (0.66, 0, 0.08). Here k is in the reciprocal axes of the conventional cell."], "on_the_method": {"known_error": "On compounds with a large volume per atom in our tests, it missed measured formation enthalpies by 0.06 eV per atom and volumes by 1.7% on average. Its competing phases and elements may have used any of our builds. Put on one zero, their energies agreed within 0.13 meV per atom in nine of ten, but about one magnetic run in fifty ended in another state."}}, "run_times": {"relaxation_and_ground_state": ["The learned potential PET-MAD, first guess at the structure, which DFT may not use (12 atoms): 21 s on 4 vCPUs (AMD EPYC).", "r²SCAN+rVV10 single point, 3 runs (12 atoms): from 11 s (16 k-points) to 26 s (24 k-points, spin-polarised) on 4 vCPUs (Intel Xeon), summing to 63 s.", "r²SCAN+rVV10 relaxation, 3 runs (12 atoms): from 9 s (16 k-points, 7 steps) to 15 s (96 k-points, 2 steps) on 16 vCPUs (Intel Xeon), summing to 34 s.", "r²SCAN+rVV10 single point with band energies, 3 runs (12 atoms, 24 k-points): from 6 s (bands at 22 k-points) to 25 s (bands at 65 k-points) on 16 vCPUs, summing to 46 s.", "r²SCAN+rVV10+SOC single point with band energies (12 atoms, 16 k-points, bands at 11 k-points): 13 s on 16 vCPUs (Intel Xeon).", "Together these used 30 vCPU-minutes."]}}